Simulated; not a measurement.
{"formula": "Zr8Co2IrCu", "space_group": "C222", "property": "magnetic ground state among collinear orders", "method": {"name": "r²SCAN", "program": "our DFT code", "known_error": "On metals of V to Ni other than oxides and halides in our tests, it told rightly whether a magnet has a net moment or is an antiferromagnet in 82 of 96, made strong magnets' net moments 14% too large on average, and gave moments to 13 of 22 that have no magnetic order. Its competing phases and elements may have used any of our builds. Put on one zero, their energies agreed within 0.13 meV per atom in nine of ten, but about one magnetic run in fifty ended in another state."}, "notes": ["The moments are spins alone, and a site's is that within a sphere whose radius is about 0.4 of its atom's shortest bond.", "A label such as Zr1 counts that element's sites, in the structure's order.", "The values with spin–orbit coupling rest on a further run, with no atom moved and the spins started along c. All the others leave it out.", "Moments that are too large can reverse the polarisation's sign, as they do in iron.", "r²SCAN puts the magnetic metals Cr, Fe and Co too low in energy beside many of their compounds, so one that has been made can seem unstable, most of all where that element is among its competing phases.", "In our tests r²SCAN made most magnetic metals' net moments too large, a few by over half. A weak moment can be several times too large, and even a large one may not be real."], "caution": "Some of these results are doubtful; see the notes after them.", "structure": {"cell": {"a": 5.512, "b": 9.23, "c": 9.031}, "sites": [["Zr", "4k", 0.25, 0.25, 0.5778], ["Zr", "4k", 0.25, 0.25, 0.9181], ["Zr", "8l", 0.2471, 0.0839, 0.2477], ["Co", "2a", 0, 0, 0], ["Co", "2c", 0.5, 0, 0.5], ["Ir", "2b", 0, 0.5, 0], ["Cu", "2d", 0, 0, 0.5]], "relaxed_in": "r²SCAN", "starting_structure": "a calculated one, made by putting other elements into a structure from the Materials Project or the Crystallography Open Database and relaxing it with the learned potential PET-OMat"}, "values": {"magnetic_order": "ferrimagnetic", "kind_of_order_is_decided_in_this_method": true, "net_moment_μB_per_formula_unit": 0.41, "magnetisation_T": 0.021, "site_moments_μB": {"Zr1": -0.09, "Zr2": 0.04, "Co1": -0.74, "Co2": 1.19, "Ir": 0.04}, "spin_polarisation_at_fermi_level_percent": -1, "with_spin_orbit": {"sizes_of_spin_moments_μB": {"Co": {"from": 0.7, "to": 1.18}}, "net_spin_moment_μB_per_formula_unit": 0.46}, "without_it_on_the_same_k_points": {"sizes_of_spin_moments_μB": {"Co": {"from": 0.73, "to": 1.18}}, "net_spin_moment_μB_per_formula_unit": 0.43}, "list_of_orders": [{"order": "the ground state's order (spins opposed in all of the Co1–Co2 pairs at 5.29 Å and none of the Co1–Co1 pairs at 5.38 Å)", "energy_meV_per_magnetic_atom": 0}, {"order": "spins opposed in half of the Co1–Co2 pairs at 5.29 Å and none of the Co1–Co1 pairs at 5.38 Å", "energy_meV_per_magnetic_atom": 7.5}, {"order": "spins opposed in all of the Co1–Co2 pairs at 5.29 Å and all of the Co1–Co1 pairs at 5.38 Å", "energy_meV_per_magnetic_atom": 9.6}]}, "ground_state": {"method": "r²SCAN", "program": "our DFT code", "energy_above_hull_meV_per_atom": 48}, "repeats": [{"of": "relaxation and ground state", "report": ["VASP relaxed Zr₈Co₂IrCu again in r²SCAN, from our DFT code's structure but with its own starting spins, with VASP's own PAW files and energies of the elements. Our DFT code's values are in brackets.", "It has space group C222, with a = 5.513 Å (5.512 Å), b = 9.226 Å (9.230 Å), c = 9.037 Å (9.031 Å), and no atom shifted by more than 0.002 Å within the cell.", "Formation energy: −0.281 eV per atom (−0.281).", "Volume: 19.15 Å³ per atom (19.15).", "Net moment: 0.40 μB per formula unit (0.41).", "Largest site moment: 1.21 μB (1.19).", "Magnetism: ferrimagnetic, with a net moment of 0.40 μB per formula unit (μ₀M = 0.020 T). Spins are opposed in all of the Co1–Co2 pairs at 5.29 Å and in none of the Co1–Co1 pairs at 5.37 Å. The moments within atomic spheres, whose radii are about 0.4 of each atom's shortest bond and so grow with it, are Zr1 −0.09, Zr2 0.04, Co1 −0.76, Co2 1.21, Ir 0.04 μB.", "This is the lowest state found from seven collinear starts (two more did not converge). On the structure relaxed from parallel spins, rougher runs with fewer k-points give the states these energies in meV per Co, by the share of pairs that are opposed: this order (all of Co1–Co2 at 5.29 Å and none of Co1–Co1 at 5.37 Å), 0; all of Co1–Co2 at 5.29 Å and all of Co1–Co1 at 5.37 Å, +9.6; half of Co1–Co2 at 5.29 Å and none of Co1–Co1 at 5.37 Å, +10.1. Some spins of a parallel start turned over by themselves, so there is no relaxed parallel state to compare with. The list leaves out further states, from +14.2 up.", "VASP gave no result for the bands, so that hasn't been repeated."], "run_times": {"this_calculation": ["VASP, r²SCAN single point, 5 runs (12 atoms, light settings): from 11 min (108 k-points) to 38 min (96 k-points, spin-polarised) on 4 vCPUs (AMD EPYC), summing to 2.2 h.", "VASP, r²SCAN single point, 5 runs (spin-polarised): from 1.7 h (12 atoms, 180 k-points) to 2.6 h (24 atoms, 54 k-points, light settings) on 16 vCPUs, summing to 11 h.", "The learned potential PET-OMat, finite-difference Hessian to precondition DFT's relaxation (12 atoms): 14 s on 4 vCPUs (AMD EPYC).", "VASP, r²SCAN relaxation (12 atoms, 108 k-points, spin-polarised, 2 steps): 82 min on 16 vCPUs (AMD EPYC).", "VASP, r²SCAN single point, unfinished, 2 runs (spin-polarised, light settings): 6.0 h (24 atoms, 72 k-points) and 6.0 h (48 atoms, 36 k-points) on 16 vCPUs.", "VASP, r²SCAN single point with band energies, 3 runs (12 atoms, 180 k-points, bands at 109 k-points, spin-polarised): 37 to 46 min each on 16 vCPUs (AMD EPYC), summing to 2.1 h.", "Together these used 427 vCPU-hours."]}}], "notes_on_the_results": {"notes": ["By their coarse meshes of k-points, the list's energies can be several meV off.", "The polarisation is averaged over about 0.1 eV, and is negative since it favours the minority spin.", "Spins are opposed in all of the Co1–Co2 pairs at 5.29 Å and in none of the Co1–Co1 pairs at 5.38 Å.", "This is the lowest state found from eight collinear starts. The list's distances and energies, per Co, are from rougher runs with fewer k-points, on the structure relaxed from parallel spins. Some spins of a parallel start turned over by themselves, so there is no relaxed parallel state to compare with. The list leaves out further states, from +13.3 up."]}}